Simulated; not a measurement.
{"film": "amorphous Ga–Zn oxide (Ga:Zn = 1:2)", "defect": "one added H", "method": "Plane-wave PAW DFT in VASP 6.6.1, with the potentials In_d, Ga_d_GW, Zn, O and H, at 450 eV, in a periodic amorphous cell of about 72 metal atoms, made self-consistent at the one k-point (¼, ¼, ¼). Each run begins with a rough one in PBEsol, which in a charged cell gives a BRMIX warning, as it starts from neutral atoms. Every run is a single point at a structure that r²SCAN relaxed in our DFT code, in a cell that a learned potential had quenched. A defect's structure is a minimum from a search about one site. It needn't be the lowest there, nor its charge the stable one. The cell has one defect for about 100 O, and a uniform background cancels any charge. Its O are matched to the perfect film's by the least movement, which also names any vacant site, and a distance from the defect is from the nearest of that site and its H. r²SCAN and LAK are meta-GGAs, and HSE06 is a screened hybrid. A shift is a core electron's binding energy, as XPS sees it, less its element's mean in the perfect cell. An initial-state shift has no hole, and is that of the depth of r²SCAN's 1s level, for the metals too. A shift with the hole comes from the cost in total energy of taking an electron from one atom's O 1s, In 3d, Ga 2p or Zn 2p shell and out of the cell, while the valence electrons relax, without spin, and the atoms and the other core electrons are held. That cost less the 1s level's depth is set against its mean over eight O, or two atoms of that metal, drawn at random from the perfect cell, and the difference is added to the initial-state shift. A defect's cell is aligned with the perfect one on the levels of the half of the atoms that lie furthest from the defect. The atoms described are any hydroxyl's O, the nearest metal to any H on metal and, where electrons are trapped, the nearby metal or pair of metals whose spheres gain most s electrons in r²SCAN. Beside an H, those must also match the metals that hold the electrons in our DFT code. If that leaves no O or no metal, the most changed one is added, which is that within 4 Å whose 1s level the defect moves most, up or down. In, Ga and Zn count as bonded to O within 2.65, 2.35 and 2.5 Å, and to H within 2.45, 2.2 and 2.25, and H to O within 1.3.", "film's_making": "The film is modelled by 7 cubic, periodic and stoichiometric cells of 156 atoms, with no surface and no hydrogen of their own. A learned potential cooled each from a melt, at 30 K/ps from 1,900 to 700 K, at no pressure. Most compositions were cooled more slowly, but those like this one then tend to crystallise. 1 more of this film's cells was dropped for beginning to crystallise. r²SCAN relaxed the cells to zero pressure, though a cube keeps a shear stress of about 1 GPa, and aged them: it put a vacancy (neutral, and +2) or a proton at each O, or a hydride beside each metal atom, relaxed, undid that and relaxed again, and kept any form that was over 0.04 eV lower with no O–O or metal–metal bond. A wider search can still find lower ones. A sputtered or ALD film isn't made so, and its structure may differ.", "known_errors": "An initial-state shift can have the wrong sign beside a defect: in our first 450 or so defects, r²SCAN's hole added 0.4 to 1.0 eV at a hydroxyl, and took 0.3 to 1.0 eV from a metal with trapped electrons, 0.2 ± 0.1 from a hydride's metal and 0.1 ± 0.2 from an O beside a vacancy. Beside a charged defect that was alone, with no free carriers, the shifts would be roughly 0.2 eV higher for each positive charge and lower for each negative one, which can be 100% of them, and that isn't added. The few drawn atoms leave the zero of the shifts with a hole unsure by about 0.04 eV, or 8% of a shift of 0.5 eV. In five defects' cells, a cutoff of 600 eV or four k-points moved r²SCAN's shifts by at most 0.01 eV, or 2% of their mean size. Between gases, such shifts were within about 5% of those of PySCF with all electrons, though each metal had only two or three gases. No larger cell was tried, and no second code has repeated a film.", "lab_check": "Against hydroxyls' measured O 1s shifts in eight crystalline hydroxides and oxyhydroxides, r²SCAN's were 14% (0.16 eV) off on average, mostly too small, which passes our bar of 25%. LAK's and HSE06's were 12% off. In amorphous InGaZnO₄, ZnGa₂O₄ and ZnAl₂O₄, seven separations of O 1s from a metal's line, less the same in that metal's own oxide, were 92% (0.23 eV) off in r²SCAN, which misses that bar, though the sources themselves scatter by 0.1 to 0.3 eV. The shifts of metal–metal bonds in GaSe and InSe had the right sign and were 33% too small, but are too few for a test. No shift at a vacancy or a hydride was checked.", "series": "XPS shifts: added H atoms in amorphous Ga–Zn oxide (Ga:Zn = 1:2)", "cell": {"name": "cell 6, site 126", "atoms_with_no_defect": "Ga24 Zn48 O84", "side_Å": 12.54, "film's_density_g/cm³": 5.14}, "charge": "+1", "hydrogen_is": "a hydroxyl", "atoms_within_4_Å_of_the_defect_or_described_below,_by_their_numbers_in_this_cell,_xyz_in_Å": "H 156: 0.00 0.00 0.00; O 126: 0.83 0.24 0.52; O 120: -1.30 -0.42 -0.75; Zn 62: -1.42 1.62 -0.71; Zn 59: 1.80 -1.55 0.63; Ga 13: 2.32 1.11 -0.29; O 137: -1.39 1.94 1.22; Zn 63: 0.26 1.46 2.34; O 154: 0.28 2.51 -1.26; Zn 30: -0.93 -1.13 -2.50; Ga 2: -2.81 -1.17 0.09; O 111: 2.00 -2.17 -1.19; O 101: 3.37 -0.22 0.56; O 112: 2.62 0.76 -2.08; Zn 39: 0.97 1.70 -2.85; O 109: -2.91 -0.85 1.87; Zn 25: -2.55 0.94 2.48; O 80: 0.08 0.21 -3.68; O 116: 1.88 0.73 3.14; O 133: 1.70 -2.64 2.16; O 150: -2.15 1.69 -2.76", "atoms": [{"line": "O 1s of atom 126", "is": "a hydroxyl's O", "neighbours_(and_how_many_O_each_metal_has)": "Ga at 1.90 Å (4 O), Zn at 2.04 Å (4 O), Zn at 2.26 Å (5 O); H at 1.011 Å", "from_the_defect_Å": 1.01, "in_the_perfect_film": "Ga at 1.85 Å (4 O), Zn at 1.97 Å (4 O), Zn at 2.02 Å (4 O), Zn at 2.12 Å (5 O)", "moved_from_there_Å": 0.3, "initial-state_shift_in_r²SCAN_eV": 0.66, "of_which_the_change_from_the_perfect_film_eV": 1.07, "shift_with_the_hole_eV": {"r²SCAN": 1.08, "LAK": 1.18, "HSE06": 1.1}}, {"line": "Zn 2p of atom 62", "is": "the most changed metal within 4 Å", "neighbours": "O at 1.96, 1.99, 2.04 and 2.17 Å; nearest metal Zn at 3.00 Å", "from_the_defect_Å": 2.27, "in_the_perfect_film": "O at 1.92, 1.93, 1.97 and 2.02 Å; nearest metal Zn at 2.93 Å", "moved_from_there_Å": 0.84, "initial-state_shift_in_r²SCAN_eV": 0.16, "of_which_the_change_from_the_perfect_film_eV": 0.72, "shift_with_the_hole_eV": {"r²SCAN": 0.15, "LAK": 0.18, "HSE06": 0.12}}], "other_atoms_within_4_Å": {"columns": "the atom (and its neighbours), its distance from the defect in Å, its initial-state shift in r²SCAN, and the change in that from the perfect film, in eV", "rows": ["O 120 (GaZn2) 1.56 -0.03 0.39", "Zn 59 (4 O) 2.46 0.21 0.23", "Ga 13 (4 O) 2.59 0.35 0.41", "O 137 (Zn4) 2.68 -0.45 0.25", "Zn 63 (5 O) 2.77 -0.23 0.29", "O 154 (GaZn2) 2.82 0.06 0.17", "Zn 30 (4 O) 2.90 0.37 0.27", "Ga 2 (4 O) 3.04 -0.37 0.18", "O 111 (GaZn2) 3.18 0.02 0.10", "O 101 (GaZn3) 3.42 0.01 0.21", "O 112 (GaZn3) 3.43 0.34 0.09", "Zn 39 (4 O) 3.45 0.19 0.10", "O 109 (GaZn2) 3.56 -0.60 0.01", "Zn 25 (4 O, was 5 O) 3.68 -0.38 0.10", "O 80 (Ga2Zn2) 3.69 0.73 0.18", "O 116 (Zn4) 3.73 -0.34 0.09", "O 133 (Zn4) 3.81 0.01 0.11", "O 150 (GaZn3, was GaZn2) 3.88 0.04 0.60"]}, "initial-state_shifts_in_r²SCAN_of_the_cell's_83_O_other_than_a_hydroxyl's": {"mean_change_from_the_perfect_film_of_the_11_within_4_Å_eV": 0.2, "greatest_eV": {"here": 0.85, "at_the_same_sites_in_the_perfect_film": 0.89}, "number_over_+0.8_eV": {"here": 1, "at_the_same_sites_in_the_perfect_film": 1}}, "rough_addition_to_the_shifts_beside_the_defect_if_it_were_alone,_with_no_background_or_free_carriers,_as_a_point_charge_in_the_film's_calculated_static_permittivity_eV": 0.25, "mean_seconds_for_one_hole_on_16_vCPUs,_with_the_last_two_starting_from_r²SCAN's_orbitals": {"the start in PBEsol": 180, "r²SCAN": 234, "LAK": 241, "HSE06": 1926}, "run_times": ["r²SCAN ground state, with core levels and field gradients, in VASP, 2 runs (156 to 157 atoms): 522 to 646 s each on 16 vCPUs (AMD EPYC).", "single points with a core hole in r²SCAN, then LAK, then HSE06, in VASP, 2 runs (157 atoms): 2,125 to 3,041 s each on 16 vCPUs (AMD EPYC, Intel Xeon).", "LAK ground state, with core levels and field gradients, in VASP (157 atoms): 556 s on 16 vCPUs (AMD EPYC).", "HSE06 ground state, with core levels and field gradients, in VASP (157 atoms): 2,819 s on 16 vCPUs (AMD EPYC)."]}